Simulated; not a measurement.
{"formula": "Ba5Sb4", "space_group": "Cmce", "property": "point defect", "of": {"defect": "Sb vacancy", "site": ["Sb", "8f", 0, 0.1129, 0.6127]}, "method": {"name": "r²SCAN+rVV10 supercell at one k-point, searched from several starting structures in PBEsol, corrected for its size, and set against HSE06's band edges", "program": "VASP 6.6.1, with our DFT code for the band edges and the permittivity, and pydefect 0.10.1 for the correction"}, "caution": "Some of these results are doubtful; see the notes after them.", "structure": {"cell": {"a": 17.788, "b": 9.055, "c": 9.102}, "sites": [["Ba", "4a", 0, 0, 0], ["Ba", "16g", 0.1462, 0.1697, 0.3342], ["Sb", "8d", 0.1987, 0, 0], ["Sb", "8f", 0, 0.1129, 0.6127]], "relaxed_in": "r²SCAN+rVV10", "starting_structure": "a measured one from the Crystallography Open Database"}, "values": {"host_band_gap_eV": 0.73, "stable_charges": [1, 0], "further_charges_may_be_stable": true, "transition_levels": [{"charges": "+1/0", "above_valence_band_eV": 0.35, "below_conduction_band_eV": 0.38}], "formation_energy_with_fermi_level_at_valence_band_top_eV": {"+1": 0.34, "0": 0.69}, "formation_energy_with_fermi_level_in_mid_gap_eV": 0.69, "growth_for_these_energies": {"favours_the_defect": "most", "chemical_potentials_from_elements_at_0_K_eV": {"Sb": -1.52}, "in_equilibrium_with": ["solid Ba₃Sb₂ from our own calculations"]}, "opposite_growth": {"chemical_potentials_from_elements_at_0_K_eV": {"Sb": -0.39}, "in_equilibrium_with": ["solid Ba₃Sb₄ (structure by analogy)"], "adds_to_formation_energy_eV": 1.13}, "unpaired_electrons": {"+1": 0, "0": 1}}, "ground_state": {"method": "r²SCAN+rVV10", "program": "our DFT code", "energy_above_hull_meV_per_atom": 0, "magnetic_order": "none"}, "notes_on_the_results": {"notes": ["Charges from +3 to −1 were calculated, in a supercell of 54 atoms whose images lie 12.8 Å apart. There, at one mean-value k-point, away from Γ, VASP relaxed eight defect structures with PBEsol, and then, with r²SCAN+rVV10, the best at each charge that the defect held. A relaxation stops, often at its first step in the second functional, once it is predicted to gain under 4 meV more in the first or 8 meV in the second, and that gain is counted. One that runs out of steps may have up to 50 meV left. The size correction (after Kumagai and Oba) uses a static permittivity of 18 to 20 by axis. Of two sites it is on the one that is lowest at a charge of +1, by 0.49 eV in PBEsol. Its other charges were started only there, and on another site its levels may differ.", "Aligned by the mean electrostatic potential, HSE06's valence-band top lies 0.17 eV below r²SCAN+rVV10's, and its conduction-band bottom 0.14 eV above r²SCAN+rVV10's, whose gap is 0.42 eV with the supercell's settings. These values leave out spin–orbit coupling, which narrows the ground state's gap by 0.02 eV. Unless it is said below, a deep level stays put while those edges move, so its depth changes by that edge's shift.", "At a charge of +1, its nearest Sb (at first 2.90 Å away) moves about 0.3 Å inwards. At a charge of 0, with one unpaired electron and 55% of the atoms' spin on two Sb, its nearest Sb (at first 2.90 Å away) moves about 0.3 Å inwards.", "At a charge of +1 the defect can capture an electron from the conduction-band bottom, which frees 0.38 eV. Its luminescence isn't settled, since with the atoms held the charge of 0 didn't stay on the defect, so these numbers are only for information. The atoms then move, by 3.8 amu^½ Å in mass-weighted distance, and give 0.23 eV to phonons, so the emission peaks at 0.15 eV. Of that relaxation, 0.04 eV is the correction for the cell's size, mostly for the ions' polarisation beyond it. The motion and its forces are only those within the cell. By the forces that set off that motion, the phonons' mean energy is 11 meV, and so the Huang–Rhys factor is 22. That makes the band 0.12 eV wide at half its height in the cold, and 0.26 eV at 300 K. The two states' parabolas cross 0.02 eV up, which is the classical barrier to capture without light. Any error in HSE06's gap passes into these energies.", "Not every starting structure settled in the search for a distortion that traps an electron at a charge of +1, so a lower state at a charge of 0 may have been missed.", "These further numbers aren't settled. At a charge of 0 the search for a trapped electron found one that is bound by 0.32 eV, but its level reached the gap's other edge, where this method can't follow it. The distortion that traps the electron costs 0.28 eV, so that its light would peak at 0.12 eV.", "A separate search, for the crystal's doping limits, found this defect lower, with a formation energy at the valence-band top of 1.59 eV at a charge of −2 and 2.24 eV at −3, though perhaps on another site. So a stable charge or a level may be missing or wrong here.", "The remaining notes are on the crystal's structure and ground state.", "In r²SCAN+rVV10, a gap as narrow as this crystal's is often half the real one, or less."], "on_the_method": {"known_error": "This sort of defect wasn't checked systematically, but donors' levels deeper than 0.1 eV were 0.4 eV from measured ones on average, and anion vacancies' 0.6 eV; formation energies were 0.5 eV off for Schottky and Frenkel pairs, nearly all in halides, and a like calculation of neutral oxygen vacancies was 0.8 eV off."}}, "run_times": {"this_property": ["Our DFT code, r²SCAN single point, 2 runs (18 atoms): 23 s (3×3×3 k-mesh) and 34 s (72 k-points) on 4 vCPUs (Intel Xeon).", "Our DFT code, r²SCAN single point with band energies, 2 runs (18 atoms, 36 k-points): 17 s (bands at 52 k-points) and 17 s (bands at 46 k-points) on 16 vCPUs (AMD EPYC).", "Our DFT code, r²SCAN single point with band energies, 2 runs (18 atoms, 36 k-points): 26 s (bands at 7 k-points) and 2.1 min (bands at 33 k-points) on 4 vCPUs (Intel Xeon).", "Our DFT code, HSE06 single point with band energies (18 atoms, 3×3×3 k-mesh, bands at 5 k-points): 6.2 min on 32 vCPUs (AMD EPYC).", "Our DFT code, r²SCAN single point with band energies (18 atoms, 36 k-points, bands at 4 k-points): 33 s on 4 vCPUs (AMD EPYC).", "Our DFT code, r²SCAN DFPT Γ-point phonons, permittivity and Born charges with their ground state (18 atoms, 36 k-points, further k-points of its own for the field's response): 2.6 min on 16 vCPUs (AMD EPYC).", "pydefect, finite-size charge corrections, 14 runs: 2 to 3 s each on 4 vCPUs, summing to 34 s.", "Its runs, timed or not, include those on the perfect crystal, and any on an element, but not those behind its hull of competing phases."]}}